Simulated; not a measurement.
{"formula": "Cu2RuCl6", "space_group": "R-3", "property": "magnetocrystalline anisotropy and orbital moments", "method": {"name": "r²SCAN with spin–orbit coupling, by second variation with a local stand-in for r²SCAN's exchange–correlation kernel in the spins' response", "program": "dft", "known_error": "On 20 ferromagnetic metals in our tests, given their measured structures and orders, it had the measured easy direction for 15 and the anisotropy constant within a factor of two for 10, but another order can reverse its sign."}, "notes": ["These values belong to the calculated collinear order, which may well not be the real one, and another order would have others.", "The finest k-mesh has 1,728 points, with 109 empty bands and a smearing of 0.1 eV.", "The remaining notes are on the crystal's structure and ground state.", "r²SCAN binds monovalent Cu in halides too weakly against divalent Cu and the metal, by 0.3 to 0.5 eV for each Cu atom in our tests against measurement. So it makes the real CuCl, CuBr and CuI unstable, and halides with less Cu too stable.", "Without a U, r²SCAN+rVV10 can turn an insulating oxide or halide with moments into a metal.", "r²SCAN+rVV10 can give a metal moments that are too large, or that the real one lacks, and can choose the wrong order."], "caution": "The crystal's structure or ground state is in some doubt; see the notes after the results.", "structure": {"cell": {"a": 6.137, "c": 17.032}, "sites": [["Cu", "6c", 0, 0, 0.2534], ["Ru", "3a", 0, 0, 0], ["Cl", "18f", -0.0188, 0.3002, 0.9194]], "relaxed_in": "r²SCAN+rVV10", "starting_structure": "a calculated one, made by putting other elements into a structure from the Materials Project or the Crystallography Open Database and relaxing it with the learned potential PET-OMat"}, "values": {"anisotropy_constant_MJ_per_m3": null}, "ground_state": {"method": "r²SCAN+rVV10", "program": "dft", "energy_above_hull_meV_per_atom": 16, "magnetic_order": "ferromagnetic"}, "notes_on_the_results": {"notes": ["None of the figures below is given as a value, since it is an oxide or a halide that comes out as a metal, which is often false and then spoils the anisotropy.", "Spin–orbit coupling is added to the collinear state by second variation. In r²SCAN the spin moments within atomic spheres are Cu 0.21, Ru 0.97, Cl 0.06 μB. The net spin moment gives μ₀M = 0.13 T.", "The easy axis comes out as c. Spins at right angles to it, along a, cost 1.36 meV per magnetic atom more, so K = 1.18 MJ/m³, to within about 0.13 from the k-points and their smearing.", "Orbital moments within atomic spheres, in second variation, with the spins along c and then along a, and positive where parallel to the atom's spin: Cu 0.041 and 0.019; Ru 0.086 and 0.101; Cl 0.003 and 0.004 μB.", "The remaining notes are on the crystal's structure and ground state.", "The Ru ions lie on a symmetry axis and, by a rough count from the net moment, may have their d level partly filled. Uniform strains that split it led to no clearly lower state, but no run started from a Jahn–Teller distortion that alternates from ion to ion. So r²SCAN+rVV10 could have missed a gap that needs such a distortion, or an order of the orbitals or charges.", "The ground state leaves out spin–orbit coupling, which is strong on Ru, and can change or remove the moments, and with them the order and any gap."]}, "run_times": {"this_property": ["r²SCAN single point with force-theorem magnetic anisotropy, 2 runs (9 atoms, 6×6×6 k-mesh, spin-polarised): 60 s and 2.0 min (12×12×12 k-mesh for the non-self-consistent bands) on 16 vCPUs (Intel Xeon).", "pymatgen, Ewald sums of magnetic dipoles: 1 s on 4 vCPUs (AMD EPYC).", "Together these used 48 vCPU-minutes."]}}